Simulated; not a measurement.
{"formula": "ZrFe2Si2", "space_group": "I4/mmm", "property": "magnetic ground state among collinear orders", "method": {"name": "r²SCAN", "program": "dft", "known_error": "On metals of V to Ni other than oxides and halides in our tests, it told rightly whether a magnet has a net moment or is an antiferromagnet in 82 of 96, made strong magnets' net moments 14% too large on average, and gave moments to 13 of 22 that have no magnetic order."}, "notes": ["The moments are spins alone, and a site's is that within a sphere whose radius is about 0.4 of its atom's shortest bond.", "r²SCAN can give a metal moments that are too large, or that the real one lacks, and can choose the wrong order."], "caution": "Some of these results are doubtful; see the notes after them.", "values": {"magnetic_order": "antiferromagnetic", "kind_of_order_is_decided_in_this_method": true, "net_moment_μB_per_formula_unit": 0.0, "site_moments_μB": {"Fe": [2.56, -2.56], "Si": [0.03, -0.03]}, "list_of_orders": [{"order": "the ground state's order (spins opposed in none of the Fe–Fe pairs at 2.60 Å and all at 5.26 Å)", "energy_meV_per_magnetic_atom": -12.9}, {"order": "parallel spins", "energy_meV_per_magnetic_atom": 0}, {"order": "spins opposed in half of the Fe–Fe pairs at 2.60 Å and all at 5.26 Å", "energy_meV_per_magnetic_atom": 98}, {"order": "spins opposed in half of the Fe–Fe pairs at 2.60 Å and none at 5.26 Å", "energy_meV_per_magnetic_atom": 149}, {"order": "spins opposed in all of the Fe–Fe pairs at 2.60 Å and none at 5.26 Å", "energy_meV_per_magnetic_atom": 218}]}, "structure": {"cell": {"a": 3.676, "c": 10.563}, "sites": [["Zr", "2a", 0, 0, 0], ["Fe", "4d", 0, 0.5, 0.25], ["Si", "4e", 0, 0, 0.3912]], "relaxed_in": "r²SCAN", "starting_structure": "a calculated one from the Materials Project"}, "ground_state": {"method": "r²SCAN", "program": "dft", "energy_above_hull_meV_per_atom": 0}, "notes_on_the_results": {"notes": ["By their coarse meshes of k-points, the list's energies can be several meV off.", "The crystal's relaxation moved far from the starting structure.", "Spins are parallel out to 5.20 Å, and opposed in all of the Fe–Fe pairs at 5.28 Å and in none at 5.81 Å. The spins form alternating (001) layers, 5.3 Å apart.", "This is the lowest state found from 25 collinear starts. The list's distances and energies, per Fe, are from rougher runs with fewer k-points, on one structure close to the final one. With the two compared states relaxed and with the full k-points, this state lies 14.0 meV per Fe below parallel spins. The list leaves out further states, from +346 up."]}}